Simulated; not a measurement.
{"formula": "Co3Rh2", "space_group": "I4/mmm", "property": "magnetic moments under pressure", "method": {"name": "r²SCAN, from cells of slightly less and more volume with the shape and atoms relaxed, at 0 K", "program": "dft", "known_error": "In our tests of r²SCAN on three strongly magnetic metals, the net moment's fall with pressure was within 12% of the measured one in two of them, but three times too small in YFe₂, and in 29 crystals whose d ln m/d ln V was 1 or more, another meta-GGA found no magnetic order in half, and typically differed by a factor of two in the rest."}, "notes": ["The remaining notes are on the crystal's structure and ground state.", "r²SCAN puts the magnetic metals Cr, Fe and Co too low in energy beside many of their compounds, so one that has been made can seem unstable, most of all where that element is among its competing phases.", "r²SCAN can give a metal moments that are too large, or that the real one lacks, and can choose the wrong order."], "caution": "The crystal's structure or ground state is in some doubt; see the notes after the results.", "values": {"log_moment_slope_with_log_volume": 0.54, "hydrostatic_bulk_modulus_GPa": 221}, "structure": {"cell": {"a": 2.798, "c": 15.772}, "sites": [["Co", "2a", 0, 0, 0], ["Co", "4e", 0, 0, 0.4124], ["Rh", "4e", 0, 0, 0.1893]], "relaxed_in": "r²SCAN", "starting_structure": "a calculated one from the Alexandria database"}, "ground_state": {"method": "r²SCAN", "program": "dft", "energy_above_hull_meV_per_atom": 41, "magnetic_order": "ferromagnetic"}, "notes_on_the_results": {"notes": ["With 2% less and more volume (steps of 0.02 in ln V), and the shape and atoms relaxed, in the same magnetic order, the pressure changes by +4.65 and −4.17 GPa, which is a bulk modulus of 221 GPa. Each 1% of volume changes a by 0.40% and c by 0.20%.", "The integral of the spin density's size, which is 1.78 μB per atom, changes by −1.04% when squeezed and by +1.11% when stretched, so d ln m/d ln V is 0.54. The net moment changes by −0.066 and +0.070 μB per formula unit.", "The remaining notes are on the crystal's structure and ground state.", "The ground state leaves out spin–orbit coupling, which is strong on Rh, and can change or remove the moments, and with them the order and any gap."]}, "run_times": {"this_property": ["r²SCAN relaxation in a fixed cell, 7 runs (5 atoms, 1,600 k-points, spin-polarised, 3 steps): 11 to 27 s each on 16 vCPUs, summing to 2.3 min."]}}